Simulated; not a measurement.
{"material": "amorphous Ge₄₈In₁₁S₂₅Se₁₆", "family": "infrared chalcogenide glasses", "design": {"base": "Ge", "second": "Se", "second_percent": 16, "third": "In", "third_percent": 11, "fourth": "S", "fourth_percent": 25}, "nominal_atomic_percent": {"Ge": 48.0, "In": 11.0, "S": 25.0, "Se": 16.0}, "method": "One cell of this glass, which learned potentials quenched from the melt and DFT then relaxed. One cell's values scatter about the glass's. The melts were cooled under a load, which was chosen to bring six trial glasses near their measured densities. So fast a quench leaves more disorder than a real glass has, and the composition may really crystallise or unmix. VASP then calculated the cells in r²SCAN+rVV10 at one k-point, without spin. A cell counts as relaxed if no force is over 0.15 eV/Å. A learned potential proposes how the ions follow a strain or a field, and directions in which it slides are pinned. That can leave one cell's modulus a fifth too high. The moduli are Voigt's averages, an upper bound. Neighbours are counted within 0.4 Å of the sum of their covalent radii but not across four-membered rings, and their means are over the atoms. The mean bond length averages each kind of bond's median. The formation energy is from the elements' crystals and molecules, whose runs had their own cutoff and k-meshes, with no correction. The electrons' responses are plain r²SCAN's. The spectrum is of independent electrons on a finer mesh, with the empty bands raised by HSE06's shift. Tauc's line is fitted where α is 100,000 to 400,000 per cm. The index is at 1550 nm, from that spectrum alone. The index leaves out the defects' absorption, below the Tauc gap or under 0.25 eV in r²SCAN. A nearly gapless cell's index can be a fifth from the others'.", "check_against_measurements": {"summary": "Against measurements on chalcogenide films and glasses, this method's mean error, and its root-mean-square error in a change, were: density 3% low and 4% (32 cases, and 1 with no value); Young's modulus 14% low and 20% (32 cases); index 7% high and 11% (18 cases); dielectric constant κ 4% high and 24% (8 cases, and 2 with no value); Tauc gap 22% low and 29% (27 cases). Over amorphous materials of all sorts, they were 1% high and 2% for 50 bond lengths, and 1% high and 13% for 53 coordination numbers. Between like materials the Tauc gap did no better than predicting no change. There were too few cases to judge dielectric constant κ. No formation energy or thermal conductivity was compared.", "properties": {"density": {"bar": "met", "least_change_taken_as_resolved": "10%"}, "Young's modulus": {"bar": "missed, with an error in a change of 20%, against a bar of 13% and 44% for predicting no change", "least_change_taken_as_resolved": "22%"}, "refractive index": {"bar": "missed, with an error in a change of 11%, against a bar of 3.5% and 22% for predicting no change", "least_change_taken_as_resolved": "13%"}, "mean bond length": {"bar": "missed, with an error in a change of 2.7% among films, against a bar of 2% and 22% for predicting no change", "least_change_taken_as_resolved": "4%"}, "mean coordination number": {"bar": "missed, with an error in a change of 13% (15% among films), against a bar of 10% and 69% for predicting no change", "least_change_taken_as_resolved": "17%"}}, "failed": {"Tauc gap, between like materials": "an error in a change of 29%, against a bar of 9% and 24% for predicting no change"}}, "atoms_in_the_cell": {"Ge": 49, "In": 12, "S": 25, "Se": 16}, "density_g_per_cm3": 4.715, "youngs_modulus_gpa": 45.2, "mean_coordination": 3.235, "mean_bond_length_angstrom": 2.505, "formation_energy_ev_per_atom": -0.164, "bulk_modulus_gpa": 31.929, "shear_modulus_gpa": 17.879, "failures": [], "structure_from_the_learned_potential": {"cubic_cell_side_angstrom": 13.526, "positions_angstrom": {"Ge": [[1.593, 8.952, 11.245], [10.281, 13.166, 0.823], [7.824, 6.048, 7.281], [4.637, 10.776, 3.269], [4.969, 11.058, 0.833], [7.425, 5.942, 3.131], [0.621, 5.222, 11.511], [6.813, 1.629, 6.758], [6.021, 12.065, 4.868], [10.468, 9.416, 0.605], [4.126, 4.429, 11.691], [4.759, 0.467, 5.924], [11.402, 11.105, 8.829], [7.689, 0.696, 8.855], [5.692, 4.249, 4.255], [10.0, 9.423, 4.509], [2.714, 11.498, 13.266], [12.507, 2.5, 0.92], [10.042, 13.168, 8.954], [2.265, 11.204, 3.773], [7.974, 9.391, 9.269], [8.501, 12.323, 4.376], [1.648, 7.162, 13.018], [13.427, 1.546, 7.331], [10.824, 6.093, 2.423], [1.129, 12.877, 7.113], [1.51, 9.119, 4.883], [8.261, 3.09, 0.961], [11.492, 7.639, 5.678], [8.412, 9.876, 12.621], [10.336, 6.119, 7.358], [0.264, 10.664, 8.087], [10.36, 5.909, 13.523], [7.042, 2.413, 3.065], [0.425, 11.02, 11.98], [12.733, 6.326, 3.997], [7.21, 1.51, 12.919], [1.412, 7.225, 3.299], [6.367, 4.084, 6.708], [10.642, 2.101, 5.093], [12.93, 9.65, 5.955], [5.47, 7.346, 12.278], [6.461, 13.067, 0.821], [8.311, 1.274, 4.85], [6.861, 2.323, 10.549], [8.452, 11.705, 10.777], [4.307, 4.128, 8.148], [3.845, 2.585, 4.848], [13.13, 4.064, 6.853]], "In": [[3.789, 5.959, 2.902], [11.216, 8.221, 10.506], [4.353, 11.011, 8.489], [1.117, 6.577, 7.48], [12.6, 11.173, 0.944], [7.533, 5.657, 13.337], [3.601, 1.752, 1.173], [10.139, 3.69, 10.255], [5.458, 8.508, 6.032], [11.32, 1.181, 10.676], [1.316, 1.192, 11.392], [13.179, 1.071, 3.534]], "S": [[5.466, 0.625, 2.592], [11.458, 10.704, 11.1], [11.685, 7.747, 13.036], [6.328, 10.777, 6.798], [13.494, 2.311, 9.512], [3.782, 6.583, 0.237], [9.182, 0.064, 12.31], [8.602, 8.097, 11.166], [12.032, 10.542, 4.027], [4.863, 8.55, 3.558], [13.122, 4.183, 4.551], [9.66, 8.15, 2.411], [8.344, 12.244, 1.944], [0.236, 7.996, 9.704], [12.726, 0.814, 12.818], [6.561, 7.571, 8.411], [9.405, 4.808, 3.634], [1.725, 13.105, 4.921], [4.596, 2.588, 9.985], [2.008, 3.514, 12.452], [10.289, 1.868, 1.605], [11.245, 5.885, 9.444], [10.113, 9.208, 8.212], [2.709, 3.332, 6.704], [0.94, 12.458, 10.315]], "Se": [[6.264, 12.672, 10.106], [5.347, 3.408, 0.199], [2.981, 8.986, 6.874], [3.148, 5.832, 9.26], [7.641, 4.602, 10.543], [10.563, 3.679, 7.121], [6.423, 9.138, 0.406], [1.511, 12.375, 1.797], [3.528, 0.223, 12.56], [11.285, 0.342, 6.796], [11.957, 4.276, 12.693], [1.086, 8.63, 1.364], [2.192, 2.802, 3.052], [3.409, 13.428, 7.968], [7.689, 7.318, 5.205], [3.871, 9.565, 10.63]]}}, "structure_relaxed_by_dft": {"cubic_cell_side_angstrom": 13.51, "positions_angstrom": {"Ge": [[1.147, 8.853, 11.345], [10.363, 13.076, 0.821], [7.851, 6.046, 7.258], [4.624, 10.808, 3.248], [4.941, 11.137, 0.816], [7.293, 5.854, 3.152], [0.454, 5.061, 11.565], [6.942, 1.552, 6.742], [6.09, 12.102, 4.744], [10.42, 9.417, 0.6], [4.041, 4.475, 11.686], [4.828, 0.473, 5.913], [11.4, 11.082, 8.819], [7.798, 0.769, 8.903], [5.833, 4.12, 4.346], [9.88, 9.434, 4.539], [2.624, 11.425, 13.281], [12.562, 2.44, 0.948], [10.162, 13.23, 8.9], [2.251, 11.17, 3.806], [7.8, 9.426, 9.315], [8.51, 12.199, 4.169], [1.253, 7.074, 13.023], [0.032, 1.526, 7.304], [10.72, 6.111, 2.406], [1.341, 12.836, 7.17], [1.574, 9.01, 4.902], [8.433, 3.134, 1.079], [11.409, 7.617, 5.617], [8.324, 9.964, 12.649], [10.346, 6.05, 7.34], [0.315, 10.612, 8.11], [10.14, 5.852, 13.491], [7.147, 2.332, 3.136], [0.111, 10.977, 12.081], [12.691, 6.304, 3.945], [7.268, 1.657, 12.96], [1.51, 7.012, 3.378], [6.518, 3.995, 6.766], [10.722, 2.14, 5.044], [12.939, 9.584, 5.926], [4.909, 7.747, 11.563], [6.43, 13.147, 0.715], [8.453, 1.135, 4.822], [6.894, 2.411, 10.568], [8.6, 11.827, 10.882], [4.449, 4.083, 8.195], [3.88, 2.629, 4.898], [13.122, 4.043, 6.794]], "In": [[4.079, 5.924, 2.524], [11.121, 8.205, 10.481], [4.907, 10.864, 8.652], [1.394, 6.524, 7.235], [12.8, 10.583, 1.368], [7.172, 5.939, 13.29], [3.605, 1.843, 1.22], [9.987, 3.687, 10.296], [5.503, 8.673, 5.994], [11.344, 1.274, 10.651], [1.329, 1.113, 11.378], [13.241, 0.92, 3.577]], "S": [[5.502, 0.65, 2.581], [11.374, 10.73, 11.151], [11.597, 7.673, 13.022], [6.691, 10.85, 6.569], [0.021, 2.283, 9.496], [3.535, 6.656, 13.167], [9.236, 0.158, 12.332], [8.521, 8.153, 11.217], [11.989, 10.598, 4.001], [4.873, 8.606, 3.506], [12.952, 4.113, 4.479], [9.563, 8.196, 2.393], [8.293, 12.21, 1.75], [0.09, 7.991, 9.559], [12.715, 0.774, 12.79], [6.575, 7.574, 8.369], [9.382, 4.885, 3.765], [1.831, 13.101, 4.953], [4.666, 2.488, 9.927], [1.946, 3.472, 12.507], [10.349, 1.798, 1.696], [11.125, 5.835, 9.489], [10.015, 9.265, 8.266], [2.782, 3.454, 6.745], [0.89, 12.296, 10.392]], "Se": [[6.407, 12.775, 10.228], [5.371, 3.495, 0.252], [3.046, 9.189, 6.88], [3.29, 5.85, 9.282], [7.528, 4.72, 10.492], [10.528, 3.605, 7.175], [6.189, 9.187, 0.107], [1.333, 12.331, 1.859], [3.488, 0.202, 12.651], [11.373, 0.314, 6.767], [11.832, 4.195, 12.765], [1.27, 8.586, 1.463], [2.189, 2.837, 3.149], [3.623, 13.351, 7.952], [7.635, 7.308, 5.166], [3.388, 9.56, 10.855]]}}, "run_times": ["melt and quench on a learned NEP in LAMMPS, and an anneal on PET-MAD-S 1.6, 6 runs (98 to 102 atoms): 1,354 to 1,405 s each on 4 vCPUs (AMD EPYC).", "r²SCAN+rVV10 relaxation in VASP, 6 runs (98 to 102 atoms): 473 to 1,330 s each on 16 vCPUs (AMD EPYC).", "r²SCAN response to a field in VASP, 2 runs (98 to 102 atoms): 2,316 to 3,000 s each on 16 vCPUs (AMD EPYC, Intel Xeon).", "r²SCAN+rVV10 force constants in VASP, 2 runs (98 to 102 atoms): 588 to 923 s each on 16 vCPUs (AMD EPYC, Intel Xeon).", "r²SCAN+rVV10 elastic constants in VASP, 6 runs (98 to 102 atoms): 571 to 1,253 s each on 16 vCPUs (AMD EPYC).", "HSE06 levels in VASP, 4 runs (98 to 102 atoms): 88 to 128 s each on 16 vCPUs (Intel Xeon).", "r²SCAN optical spectrum in VASP, 4 runs (98 to 102 atoms): 321 to 710 s each on 16 vCPUs (AMD EPYC, Intel Xeon).", "r²SCAN response to a field in VASP, with no result, 2 runs: 52 to 62 s each on 16 vCPUs (Intel Xeon)."]}